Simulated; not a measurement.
{"formula": "Ag3Bi2SnSe6", "space_group": "C2/m", "property": "orbital make-up of the electronic states", "method": {"name": "r²SCAN, with Löwdin's projections of the states", "program": "our DFT code", "known_error": "In our tests on 61 crystals, our DFT code and VASP agreed within 0.05 eV on a centre and 1 point on a share nine times in ten, but another choice of orbitals often changes a share by 10 to 60% of itself, and typically moves a centre by 0.1 eV, or by 0.3 for an early metal's d and 0.7 for a metal's p."}, "notes": ["Our DFT code projects the states on free atoms' orbitals, made orthogonal by Löwdin's method, and our own script averages over energy, so counts and shares are approximate.", "A shell's centre is the mean energy of the middle 80% of its filled states, over all its element's atoms, and its marks are the means around their 10% and 90% points. Its count includes its share of the bonds, so a formally empty shell has one too.", "Energies are from the Fermi level, and states are counted down to −12 eV, or −17 for Bi 6s, Bi 6p, Sn 5s, Sn 5p and Se 4p. A shell may have gaps between its marks, so its centre is a mean and needn't be a level. Weight in a distant band can pull a mark far out, and the centre too.", "Densities of states are of both spins, and are converged to about 5%, except beside narrow peaks and in dips. Those at the Fermi level are averaged over about 0.1 eV, so beside a steep edge they take in its tail.", "The rest of the states lies in shells that aren't named, such as most elements' outer s, or in no orbital, as between the atoms. Most metals' empty p shells aren't projected on, so their neighbours' counts and shares take in part of that weight.", "These states are calculated without spin–orbit coupling, which would split Bi 6p, Se 4p and Sn 5p."], "values": {"filled_shells": {"Ag 4d": {"electrons_per_atom": 9.8, "centre_eV": -3.88, "lower_mark_eV": -4.8, "upper_mark_eV": -2.4}, "Bi 6s": {"electrons_per_atom": 2.0, "centre_eV": -10.85, "lower_mark_eV": -14.2, "upper_mark_eV": -4.4}, "Bi 6p": {"electrons_per_atom": 2.3, "centre_eV": null, "lower_mark_eV": null, "upper_mark_eV": -1.7}, "Sn 5s": {"electrons_per_atom": 1.7, "centre_eV": -6.39, "lower_mark_eV": -9.7, "upper_mark_eV": -0.9}, "Sn 5p": {"electrons_per_atom": 1.8, "centre_eV": null, "lower_mark_eV": null, "upper_mark_eV": -1.6}, "Se 4p": {"electrons_per_atom": 4.6, "centre_eV": -3.13, "lower_mark_eV": -5.6, "upper_mark_eV": -1.0}}, "states_at_the_fermi_level_per_eV_per_atom": 0.19, "mean_states_per_eV_per_atom_in_ranges_from_the_fermi_level": {"−1.5 to 0 eV": 0.45, "−0.3 to 0 eV": 0.2, "0 to 0.3 eV": 0.19, "0 to 1.5 eV": 0.17}, "shares_at_the_fermi_level_percent": {"Se 4p": 60, "Sn 5s": 17, "Ag 4d": 8, "Bi 6p": 4, "Bi 6s": 2, "Sn 5p": 2, "the rest": 7}, "states_at_the_fermi_level_per_eV_per_atom_of_its_element": {"Ag 4d": 0.063, "Bi 6s": 0.024, "Bi 6p": 0.05, "Sn 5s": 0.4, "Sn 5p": 0.035, "Se 4p": 0.23}}, "structure": {"cell": {"a": 17.752, "b": 4.119, "c": 8.135, "beta": 101.87}, "sites": [["Ag", "2a", 0, 0, 0], ["Ag", "4i", 0.3319, 0, 0.6644], ["Bi", "4i", 0.3349, 0, 0.1676], ["Sn", "2c", 0, 0, 0.5], ["Se", "4i", 0.1642, 0, 0.0919], ["Se", "4i", 0.1674, 0, 0.5757], ["Se", "4i", 0.4959, 0, 0.7523]], "relaxed_in": "r²SCAN", "starting_structure": "a calculated one from the Alexandria database"}, "ground_state": {"method": "r²SCAN", "program": "our DFT code", "energy_above_hull_meV_per_atom": 14, "magnetic_order": "none"}, "notes_on_the_results": {"notes": ["Part of Bi 6p lies far down, among the s bands, which pull its lower mark down to −11.3 eV, and can pull its centre too, which comes out at −4.40 eV, so neither is given as a value.", "Part of Sn 5p lies far down, among the s bands, which pull its lower mark down to −13.5 eV, and can pull its centre too, which comes out at −4.82 eV, so neither is given as a value.", "Within 1.5 eV of the Fermi level the density of states, per eV and atom and averaged over about 0.1 eV, is highest (0.74) at −1.00 eV. Within 1.5 eV of the Fermi level it is lowest (0.008) at +0.70 eV."]}, "run_times": {"this_property": ["Our DFT code, r²SCAN single point with density of states (12 atoms, 405 k-points, 2,304-point k-mesh for the density of states): 1.9 min on 16 vCPUs (AMD EPYC)."]}}